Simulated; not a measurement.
{"formula": "K2(H6TeO6)(SeO4)", "space_group": "C2/c", "property": "lattice thermal conductivity", "of": {"temperature_K": 600}, "method": {"name": "the phonons' Boltzmann equation with three-phonon, four-phonon and isotope scattering, and wave-like tunnelling between branches, on forces from r²SCAN", "program": "The DFT code, phono3py 4.13 and FourPhonon 1.3, with our own scripts for the force constants", "known_error": "In our tests near 300 K, some in PBEsol, crystals that were too anharmonic for this method or had imaginary modes came out at 0.3 to 4 times the measured value."}, "notes": ["Wavevectors q are in the reciprocal axes of the conventional cell.", "The values leave out spin–orbit coupling.", "The remaining notes are on the crystal's structure and ground state.", "The gap in r²SCAN is typically 20 to 30% too narrow, by our tests."], "caution": "Some of these results are doubtful; see the notes after them.", "structure": {"cell": {"a": 11.575, "b": 6.424, "c": 13.758, "beta": 106}, "sites": [["K", "8f", 0.1512, 0.196, 0.6395], ["H", "8f", 0.0952, 0.4823, 0.4326], ["H", "8f", 0.1059, 0.0152, 0.8926], ["H", "8f", 0.1616, 0.3007, 0.1399], ["Te", "4c", 0.25, 0.25, 0], ["Se", "4e", 0, 0.2876, 0.25], ["O", "8f", 0.034, 0.4342, 0.1629], ["O", "8f", 0.0982, 0.1114, 0.9473], ["O", "8f", 0.1175, 0.1405, 0.3], ["O", "8f", 0.1713, 0.4834, 0.4873], ["O", "8f", 0.2325, 0.2207, 0.1352]], "relaxed_in": "r²SCAN", "starting_structure": "a measured one from the Crystallography Open Database"}, "values": {"conductivity_W_per_m_K": null}, "ground_state": {"method": "r²SCAN", "program": "dft", "energy_above_hull_meV_per_atom": 0, "magnetic_order": "none"}, "notes_on_the_results": {"notes": ["The conductivity isn't settled, since the calculation gives its phonons a mean width of 30.5% of their frequencies, counting none as over 100%, which is too wide for the method, whose limit is 8%. That width may be the method's error, since the crystal has stiff bonds, with phonons up to 3394 cm⁻¹, and where such bonds swing, as in a molecular ion, this method can overstate four-phonon scattering. Without four-phonon scattering, whose calculated rates are unsure once they are so high, the mean width would be 6.6%. The fitted force constants give no imaginary phonon.", "The solution itself came to 1.29 W/(m K), as a mean over directions. That and the figures below may be far off, and count as no values. In our tests, crystals that were too anharmonic mostly came out at 0.4 to 0.9 times their measured conductivities, but CuI at 4 times. The force constants were fitted to the forces in 70 randomly displaced supercells, with Born charges found by perturbation theory with r²SCAN.", "By direction, the solution came to 1.49 W/(m K) along a, 1.05 along b and 1.27 along c, and its principal values are 1.05, 1.25 and 1.57. The lowest lies along b.", "The heat capacity is 2.63 MJ/(m³ K). In displacements as large as classical thermal motion's, the cubic forces are 24% of the harmonic ones. The strongest bonds set that figure, which says little of a loosely held atom. Over all the modes, most of which carry little heat, the phonons' widths are on average 30.5% of their frequencies, and would be 6.6% without four-phonon scattering. Four-phonon collisions make 54% of the scattering of those that carry the heat.", "Half of the heat is carried by phonons below 40 cm⁻¹, and nine tenths below 242, in a spectrum that reaches 3394 and whose widest gap runs from 1281 to 3107. Half is carried by free paths of over 0.96 nm, in modes that hold 0.86% of the heat capacity. Half is carried by phonons that are faster than 2.0 km/s, and half by those that live longer than 0.50 ps. These medians follow whichever modes still carry the heat, so more scattering can raise them.", "By frequency, in steps of 50 cm⁻¹ from zero, the shares of the heat are 64, 14, 5, 3, 4, 1 and 4%, with 5% above 350. By branch, counted from the lowest at each wavevector, the first 6 carry 16, 24, 17, 9, 5 and 2%, and the other 114 together 28%.", "These are the 8 modes with the largest shares of the heat on this mesh of 126 wavevectors, each with its number of equivalent wavevectors, its frequency, speed and lifetime, and their joint share: branch 3 at q = (0, 0, 1/3), ×2, 28 cm⁻¹, 3.7 km/s, 2.3 ps, 7.2%; branch 2 at q = (1/3, 0, 0), ×2, 26 cm⁻¹, 2.6 km/s, 2.7 ps, 4.6%; branch 2 at q = (1/3, 1/7, 0), ×4, 31 cm⁻¹, 2.8 km/s, 0.97 ps, 3.0%; branch 2 at q = (0, 1/7, 1/3), ×4, 23 cm⁻¹, 2.8 km/s, 0.89 ps, 2.7%; branch 2 at q = (1/3, 0, −1/3), ×2, 19 cm⁻¹, 2.2 km/s, 1.8 ps, 2.2%; branch 3 at q = (0, 1/7, 0), ×2, 27 cm⁻¹, 3.5 km/s, 0.93 ps, 2.1%; branch 2 at q = (0, 1/7, 0), ×2, 19 cm⁻¹, 2.5 km/s, 1.8 ps, 2.1%; branch 1 at q = (0, 0, 1/3), ×2, 20 cm⁻¹, 3.0 km/s, 0.93 ps, 1.9%. The modes nearest Γ also stand for the longer waves that the mesh misses, so their shares, and those of the lowest frequencies, depend on the mesh. The four-phonon rates are sampled at random, so the lifetime and share of a mode that is scattered mostly that way can be far off.", "It would be 14% higher without four-phonon scattering, the same with one isotope of each element, and the same by relaxation times. Tunnelling between modes gives 92% of it, or 1.2 W/(m K), which is left out of the shares of the heat above. In grains of 100 nm, whose walls scatter every phonon, it is 1.29 W/(m K), or 100% as much. That includes 1.2 W/(m K) of tunnelling, which was calculated again with the walls' scattering added to the modes' widths. Of the heat in those grains, tunnelling aside, half is carried below 40 cm⁻¹ and nine tenths below 261, and the lowest three branches carry 55%. With tunnelling, the conductivity within such a grain is 1.48 W/(m K) along a, 1.05 along b and 1.27 along c. Tunnelling isn't calculated again for the mean values without four-phonon scattering and with one isotope of each element, but is held at 1.2 W/(m K).", "By the fitted force constants, the lowest optical mode at Γ is 47 cm⁻¹, moving the atoms mostly along b, with 39% of its kinetic energy on O, 35% on Te and 25% on K; and the lowest mode of the waves that double the cell, at q = (0, 0, 1/2), is 28 cm⁻¹, with 35% of its kinetic energy on O, 24% on Te, 22% on K and 17% on Se. Under 40 cm⁻¹ the fit can be off by tens of cm⁻¹, and can hide a weak instability. A mode can be low because its atoms are heavy, so these shares needn't show which atom is held most loosely.", "At 600 K its phonons are strongly damped. Heat then also shifts their frequencies, which is left out, and can change the value by a third or more. The widths and the four-phonon share may be too high, and the conductivity too low, since the crystal has stiff bonds, with phonons up to 3394 cm⁻¹, and where such bonds swing, as in a molecular ion, this method can overstate four-phonon scattering. Hydrogen's zero-point motion is large, and its effect on the force constants is left out. In our test, r²SCAN gave LiH 1.5 times its measured conductivity, and NaH 3 times a pressed pellet's.", "A separate calculation of its harmonic spectrum, by frozen waves, found no imaginary mode at its own wavevectors."]}, "run_times": {"this_property": ["Drawing of randomly displaced supercells: 5 s on 4 vCPUs (AMD EPYC).", "r²SCAN single point, 74 runs: from 6 s (120 atoms, 2 k-points) to 67 s (200 atoms, 2 k-points) on 16 vCPUs, summing to 19 min.", "r²SCAN DFPT permittivity and Born charges with their ground state (40 atoms, 24 k-points, further k-points of its own for the field's response): 33 s on 16 vCPUs (Intel Xeon).", "phono3py and FourPhonon, phonon Boltzmann transport with three-phonon scattering and randomly sampled four-phonon processes, after a fit of force constants to given forces (40 atoms, 126 three-phonon q-points): 14 min on 16 vCPUs (Intel Xeon).", "Together these used 8.9 vCPU-hours."]}}